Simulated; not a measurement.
{"formula": "PrEr3S6", "space_group": "P2_1/m", "property": "relaxed structure and formation energy", "method": {"name": "r²SCAN", "program": "our DFT code", "known_error": "On compounds of trivalent lanthanides with 4f in the core in our tests, it missed measured volumes by 1.5% and five formation enthalpies by 0.1 eV per atom on average. Its competing phases and elements may have used any of our builds. Put on one zero, their energies agreed within 0.13 meV per atom in nine of ten, but about one magnetic run in fifty ended in another state."}, "notes": ["A learned potential took the relaxation's first steps, and DFT finished it. No distortion of lower symmetry was looked for, except any that an order of spins or orbitals brings, so the crystal may be unstable against one.", "The hull is built from a list of measured and predicted phases of these elements, in the same method. Most of those were relaxed by a learned potential and then loosely by DFT, which in a few left the potential's cell as it was.", "A label such as Er1 counts that element's sites, in the structure's order.", "The formation energy is relative to double hcp Pr, hcp Er (taken without spin, though weak 5d moments would lower that metal by about 20 meV per atom in r²SCAN with 4f frozen) and orthorhombic S₈.", "Our list of phases has no other structure of this formula, so none was compared.", "Pr and Er are calculated as trivalent, with their 4f electrons held in the core, so those moments and levels are left out. Their PAW files are pslibrary's, regenerated with an added f projector that was set by agreement with VASP.", "Holding 4f in the core leaves false steps in formation energy from one lanthanide to the next. The energy above the hull mostly cancels these steps. A frozen 4f shell overstates the lanthanides' contraction. In our r²SCAN tests against measured cells, insulators' volumes were typically 2% too large with Pr or Nd and 1 to 2% too small with Dy to Tm, against 0.5% too large with Y, La or Lu.", "The gap in r²SCAN is typically 20 to 30% too narrow, by our tests."], "structure": {"cell": {"a": 11.01, "b": 3.964, "c": 11.282, "beta": 108.86}, "sites": [["Pr", "2e", 0.0501, 0.25, 0.1959], ["Er", "2e", 0.1616, 0.25, 0.5874], ["Er", "2e", 0.4428, 0.25, 0.3331], ["Er", "2e", 0.6795, 0.25, 0.0017], ["S", "2e", 0.1202, 0.25, 0.9637], ["S", "2e", 0.3938, 0.25, 0.5575], ["S", "2e", 0.4778, 0.25, 0.1115], ["S", "2e", 0.7321, 0.25, 0.7711], ["S", "2e", 0.8017, 0.25, 0.2514], ["S", "2e", 0.9181, 0.25, 0.5922]], "relaxed_in": "r²SCAN", "before_relaxation": {"source": "a calculated one from the Materials Project", "space_group": "P2_1/m", "cell": {"a": 11.009, "b": 3.962, "c": 11.271, "beta": 108.87}, "sites": [["Pr", "2e", 0.0498, 0.25, 0.1956], ["Er", "2e", 0.1617, 0.25, 0.5876], ["Er", "2e", 0.4423, 0.25, 0.333], ["Er", "2e", 0.6792, 0.25, 0.0018], ["S", "2e", 0.1199, 0.25, 0.9634], ["S", "2e", 0.3942, 0.25, 0.5582], ["S", "2e", 0.4775, 0.25, 0.1115], ["S", "2e", 0.7325, 0.25, 0.7712], ["S", "2e", 0.8015, 0.25, 0.2514], ["S", "2e", 0.9184, 0.25, 0.5924]]}}, "values": {"formation_energy_eV_per_atom": -2.419, "energy_above_hull_meV_per_atom": 0, "band_gap_eV": 1.31, "gap_is_direct": true, "least_direct_gap_eV": 1.31, "density_g_per_cm3": 5.95, "volume_Å3_per_atom": 23.3, "magnetic_order_without_4f_moments": "none", "dimensions_of_bonding": 3, "is_polar": false, "nearest_neighbours_Å": {"Er–S": 2.63, "Pr–S": 2.92}, "neighbours": {"Pr": "8 S at 2.92 to 3.04 Å", "Er1 and Er2": "6 S at 2.63 to 2.77 Å [ErS₆ octahedron, angles 83 to 99°]", "Er3": "7 S at 2.67 to 2.90 Å", "S1": "2 Er at 2.90 Å and 3 Pr (2 at 2.92 and 1 at 2.96 Å)", "S2 and S3": "4 Er at 2.65 to 2.87 Å", "S4": "3 Er (2 at 2.75 and 1 at 2.84 Å) and 2 Pr at 3.04 Å", "S5": "3 Er (2 at 2.63 and 1 at 2.70 Å) and 1 Pr at 3.00 Å", "S6": "3 Er (1 at 2.70 and 2 at 2.77 Å) and 2 Pr at 3.04 Å"}, "shortest_distances_of_other_pairs_Å": {"Pr–Er": 3.96, "Pr–Pr": 3.96, "Er–Er": 3.96}, "lowest_mixture_of_other_formulas": [{"formula": "Er2S3", "space_group": "Ia-3", "share_of_atoms": 0.5, "formation_energy_eV_per_atom": -2.407, "structure_is_by_analogy": true}, {"formula": "PrErS3", "space_group": "Cmcm", "share_of_atoms": 0.5, "formation_energy_eV_per_atom": -2.41, "structure_is_by_analogy": true}], "energy_above_that_mixture_meV_per_atom": -10}, "notes_on_the_results": {"notes": ["Through its 8 S, Pr shares faces with 2 Pr and 1 Er, edges with 2 Pr and 6 Er, and corners with 6 Er. Through its 6 S, Er1 shares edges with 3 Pr and 4 Er, and corners with 2 Pr and 5 Er (Er–S–Er 118 to 129°). Through its 6 S, Er2 shares edges with 1 Pr and 6 Er, and corners with 2 Pr and 4 Er (Er–S–Er 118 to 141°). Through its 7 S, Er3 shares a face with 1 Pr, edges with 2 Pr and 6 Er, and corners with 2 Pr and 3 Er.", "The Er₂S₃ in the mixture lies 11 meV per atom below a measured form, which is in space group P2_1/m (COD 1526828).", "The relaxed crystal is itself among the listed phases, one from the Materials Project, and the Materials Project or the COD lists a sample in its space group.", "No moments survive from a start with parallel spins.", "The band gap is direct, at Γ."]}, "run_times": {"relaxation_and_ground_state": ["The learned potential PET-OMat, first guess at the structure, which DFT may not use (20 atoms): 13 s on 4 vCPUs (AMD EPYC).", "Our DFT code, r²SCAN single point (20 atoms, 24 k-points, spin-polarised): 25 s on 4 vCPUs (AMD EPYC).", "Our DFT code, r²SCAN single point (20 atoms, 90 k-points): 11 s on 16 vCPUs (AMD EPYC).", "Our DFT code, r²SCAN relaxation (20 atoms, 24 k-points, 6 steps): 16 s on 16 vCPUs (AMD EPYC).", "Our DFT code, r²SCAN single point with band energies (20 atoms, 20 k-points, bands at 57 k-points): 15 s on 16 vCPUs (AMD EPYC).", "Our DFT code, r²SCAN single point with band energies (20 atoms, 20 k-points, bands at 5 k-points): 20 s on 4 vCPUs (AMD EPYC).", "Together these used 15 vCPU-minutes."]}}